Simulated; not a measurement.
{"formula": "Li2IrO3", "space_group": "P-1", "property": "relaxed structure and ground state", "method": {"name": "r²SCAN+D3", "program": "dft", "in_general": "The crystal is relaxed with density functional theory in a plane-wave PAW code, using r²SCAN+D3, with spin. That is r²SCAN, a meta-GGA functional, with the D3(BJ) correction for dispersion forces. DFT starts from a learned potential's guess (PET-MAD or PET-OMat) where that lies near the starting structure, and from the starting structure too where the guess goes far. A few collinear magnetic orders are tried wherever a moment survives, and the relaxation keeps the starting symmetry unless such an order lowers it. All this is at 0 K, for perfectly ordered crystals, without zero-point energy, spin–orbit coupling or a Hubbard U. D3 adds an attraction between pairs of atoms, whose strength goes by their elements and their numbers of neighbours. It is used with Becke–Johnson damping and without its three-body term. D4 has one, but its pair terms differ too, since they depend on charges and have other fitted numbers. In the binding between layers, chains or molecules, that difference outweighed the triples in about half of 38 crystals that we compared. For some elements the pairs' strength can change abruptly with the number of neighbours, which put steps of up to 75 meV per atom in the energies of their measured crystals as we scaled the cells. Such steps turned up with Cr, Mn, Fe, Co, Ni, Ge, Mo, Tc, Ru, Pd, In, Sn, W, Re, Tl and Pb, though seldom with some of them."}, "structure": {"cell": {"a": 4.931, "b": 4.943, "c": 5.027, "alpha": 81.41, "beta": 71.64, "gamma": 64.37}, "sites": [["Li", "1a", 0, 0, 0], ["Li", "1f", 0.5, 0, 0.5], ["Li", "2i", 0.1493, 0.6856, 0.5029], ["Ir", "2i", 0.3465, 0.3462, 0.9978], ["O", "2i", 0.0743, 0.3451, 0.7772], ["O", "2i", 0.267, 0.0061, 0.2232], ["O", "2i", 0.4083, 0.6803, 0.7385]], "relaxed_in": "r²SCAN+D3", "starting_structure": "a calculated one from the Open Quantum Materials Database", "before_relaxation": {"space_group": "C2/m", "cell": {"a": 5.083, "b": 8.891, "c": 5.096, "beta": 109.39}, "sites": [["Li", "2a", 0, 0, 0], ["Li", "2d", 0, 0.5, 0.5], ["Li", "4g", 0, 0.3411, 0], ["Ir", "4h", 0, 0.1682, 0.5], ["O", "4i", 0.2366, 0, 0.7368], ["O", "8j", 0.2483, 0.1704, 0.2579]]}}, "values": {"volume_Å3_per_atom": 8.74, "density_g_per_cm3": 8.05, "formation_energy_eV_per_atom": -1.598, "band_gap_eV": 0.55, "least_direct_gap_eV": 0.57, "magnetic_order": "none"}, "notes_on_the_results": {"notes": ["Relaxed Li₂IrO₃: space group P-1, 12 atoms in the primitive cell, 8.74 Å³ per atom, 8.05 g/cm³", "The crystal began in space group C2/m with 12 atoms in the primitive cell, and lost some of that symmetry.", "Neighbours: Li1 has 6 O (2 at 1.99, 2 at 2.00 and 2 at 2.12 Å) [LiO₆ octahedron]. Li2 has 6 O (2 at 1.96, 2 at 2.06 and 2 at 2.24 Å) [LiO₆ octahedron, uneven bonds, angles 85 to 95°]. Li3 has 6 O at 1.99 to 2.25 Å [LiO₆ octahedron, uneven bonds, angles 85 to 97°]. Ir has 6 O at 1.99 to 2.07 Å and 1 Ir at 2.57 Å [IrO₆ octahedron, angles 81 to 101°]. O1 has 2 Ir at 1.99 and 2.05 Å and 4 Li (1 at 2.00, 2 at 2.10 and 1 at 2.24 Å). O2 and O3 have 4 Li at 1.96 to 2.25 Å and 2 Ir at 2.00 to 2.07 Å. The shortest Li–Li distance is 2.78 Å and Li–Ir 2.89 Å.", "Formation energy: −1.598 eV per atom, from bcc Li (space group Im-3m), fcc Ir (space group Fm-3m) and O₂ molecules.", "Magnetism: no moments. This structure was reached by a start whose moments died as it relaxed, and no other start with spin was tried on it.", "This is the lowest state found from 14 collinear starts. On the structure relaxed from parallel spins, rougher runs with fewer k-points give the states these energies in meV per Ir, by the share of Ir–Ir pairs that are opposed: parallel (0.5 μB on Ir), 0; none at 2.86 Å, none at 3.03 Å and all at 5.07 Å (0.5 μB on Ir), +0.2; none at 2.86 Å, all at 3.03 Å and all at 5.07 Å (0.5 μB on Ir), +5.2; none at 2.86 Å, all at 3.03 Å and none at 5.07 Å (0.5 μB on Ir), +5.3. With each relaxed and with the full k-points, this state lies 129 meV per Ir below parallel spins. Parallel spins relaxed to another structure, so that difference includes the change of structure. The list leaves out further states, from +30 up.", "Band gap (r²SCAN+D3): 0.55 eV, indirect, from a point near k = (−0.21, 0.22, 0.32) to the zone-boundary point k = (0, 0.5, 0.5). The least direct gap is 0.57 eV, at the zone-boundary point k = (0, 0.5, 0.5). Here k is in the reciprocal axes of the conventional cell."]}, "run_times": {"this_calculation": ["r²SCAN+D3 single point, 6 runs: from 13 s (12 atoms, 100 k-points, spin-polarised) to 2.1 min (24 atoms, 192 k-points) on 4 vCPUs (Intel Xeon), summing to 3.8 min.", "r²SCAN+D3 single point, 16 runs (spin-polarised): from 5 s (24 atoms, 96 k-points, light settings) to 41 s (24 atoms, 500 k-points) on 16 vCPUs, summing to 2.9 min.", "r²SCAN+D3 relaxation, 7 runs: from 8 s (12 atoms, 360 k-points, 7 steps) to 68 s (24 atoms, 192 k-points, spin-polarised, 13 steps) on 16 vCPUs (AMD EPYC), summing to 4.4 min.", "r²SCAN+D3 single point (12 atoms, 192 k-points, spin-polarised, light settings): 2.4 min on 4 vCPUs (Intel Xeon).", "r²SCAN+D3 single point with band energies, 3 runs (12 atoms, 252 k-points): from 30 s (bands at 38 k-points) to 48 s (bands at 636 k-points) on 4 vCPUs (Intel Xeon), summing to 1.8 min.", "s-dftd3, D3 dispersion energies at several volumes (24 atoms): 3 s on 4 vCPUs (AMD EPYC).", "Together these used 2.5 vCPU-hours."]}}